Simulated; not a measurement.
{"material": "amorphous Ti₀.₆Hf₀.₄O₁.₇₁N₀.₁₉ on Si", "family": "amorphous insulators on silicon, germanium and other cubic channels", "design": {"channel": "Si", "host": "Ti", "guest": "Hf", "share": 0.4, "nitrogen": 0.1}, "what": "one cell of amorphous Ti₀.₆Hf₀.₄O₁.₇₁N₀.₁₉", "formula": "Hf14Ti21N6O61", "method": "Quenched from the melt with the learned potential PET-MAD, which also gave the vibrations, and relaxed with its cell in r²SCAN (our DFT code). The gap with vibrations is from one snapshot, so its difference from the gap at rest is noisy. A gap is at Γ. It passes over one filled level for every 20 anions, and up to as many empty ones that are spread over fewer than ten atoms. The optical permittivity is from r²SCAN in VASP.", "check_against_measurements": {"summary": "This method failed its check, against internal photoemission from one group on 12 channels and photoemission from seven groups on silicon. Between channels, a change in the insulator's conduction edge over the channel's valence edge was 0.68 eV off (root mean square), where 0.5 was allowed and predicting no change gives 0.70. A change of insulator was 0.69 eV off for electrons, against 0.64, and 0.87 for holes, against 0.92. Without silica, both were about twice as far off as predicting no change. Against internal photoemission, the conduction edges of insulators other than silica lay 0.5 eV too low on silicon, on average, and 0.5 eV too high on germanium. Barriers for holes were 0.7 eV too high on average, and Al₂O₃'s and HfO₂'s on silicon 0.9 to 2.3 eV too high. Nine of the alloy channels weren't compared, SiGe among them. The channel's gap, which the barrier for electrons subtracts, is unchecked, as are the density, the permittivity and the bonds.", "properties": {}}, "caveats": ["By our own rule, a cell is partly crystallised if its cations' strongest Bragg peak is over half a perfect crystal's. Glassy ones have 0.15 to 0.4 of it, and some lie between.", "The hybrid's gaps of these glasses can miss those of real films by about 2 eV either way. Silica's is 9.9 eV against a measured 8.9 (Afanas'ev and Stesmans, 2000)."], "quench_ps": 14.1, "partly_crystallised": false, "density_g_cm3": 5.812, "optical_permittivity_zz": 4.986, "gap_ev": {"r2scan": 3.083, "hse06": 4.137, "dielectric_dependent_pbe0": 4.462, "dielectric_dependent_pbe0_with_vibrations": 4.204}, "cations": {"Hf": {"anions_around": 6.571, "median_bond_angstrom": 2.128}, "Ti": {"anions_around": 5.381, "median_bond_angstrom": 1.922}}, "largest_force_left_ev_angstrom": 0.036, "structure_from_learned_potential": {"lattice_angstrom": [[10.942, 0.0, 0.0], [0.0, 10.942, 0.0], [0.0, 0.0, 10.942]], "sites_fractional": [["Hf", 0.3657, 0.2218, 0.979], ["O", 0.3698, 0.7164, 0.5971], ["Ti", 0.9742, 0.9173, 0.3525], ["O", 0.5479, 0.3795, 0.842], ["Ti", 0.5963, 0.5616, 0.308], ["O", 0.0834, 0.3383, 0.4278], ["O", 0.2037, 0.843, 0.9019], ["Ti", 0.8966, 0.8813, 0.0824], ["O", 0.5262, 0.8347, 0.712], ["O", 0.4813, 0.0796, 0.6337], ["O", 0.0081, 0.7734, 0.0067], ["Hf", 0.7101, 0.2912, 0.4229], ["O", 0.2294, 0.6725, 0.077], ["O", 0.7444, 0.4192, 0.9903], ["O", 0.6699, 0.1216, 0.4548], ["Ti", 0.433, 0.8402, 0.3205], ["Ti", 0.8247, 0.2865, 0.7069], ["Ti", 0.5002, 0.3892, 0.6729], ["Hf", 0.2377, 0.0777, 0.2725], ["Hf", 0.8649, 0.8176, 0.5793], ["O", 0.7449, 0.9326, 0.707], ["O", 0.0981, 0.2031, 0.2079], ["O", 0.8685, 0.1971, 0.3504], ["O", 0.9171, 0.6153, 0.5466], ["Ti", 0.4356, 0.3275, 0.2342], ["O", 0.2763, 0.8283, 0.3754], ["O", 0.4243, 0.0101, 0.2963], ["O", 0.966, 0.6418, 0.8111], ["O", 0.9042, 0.1289, 0.6492], ["Hf", 0.3002, 0.1013, 0.6951], ["O", 0.939, 0.3567, 0.1781], ["Ti", 0.2598, 0.5675, 0.6483], ["Ti", 0.0513, 0.7797, 0.8313], ["Hf", 0.0546, 0.6436, 0.1538], ["O", 0.0428, 0.8242, 0.4937], ["O", 0.9253, 0.5568, 0.0607], ["O", 0.9408, 0.0077, 0.1924], ["Hf", 0.3414, 0.8082, 0.7717], ["Hf", 0.6617, 0.2452, 0.9759], ["O", 0.4624, 0.8045, 0.1572], ["Ti", 0.0454, 0.5148, 0.4918], ["O", 0.638, 0.6553, 0.9426], ["N", 0.787, 0.4682, 0.7654], ["Hf", 0.2647, 0.3259, 0.5042], ["O", 0.5307, 0.2751, 0.0968], ["O", 0.3708, 0.2768, 0.66], ["N", 0.2304, 0.1994, 0.8513], ["O", 0.7064, 0.7135, 0.5684], ["Ti", 0.8586, 0.0216, 0.7836], ["Ti", 0.2022, 0.8014, 0.5269], ["O", 0.728, 0.5992, 0.2149], ["O", 0.5788, 0.5546, 0.6893], ["N", 0.8601, 0.3524, 0.5459], ["O", 0.1543, 0.4707, 0.1179], ["O", 0.5185, 0.6925, 0.3817], ["Ti", 0.2541, 0.5223, 0.9662], ["O", 0.3537, 0.4026, 0.9961], ["O", 0.5096, 0.2708, 0.3711], ["O", 0.279, 0.3657, 0.3161], ["Ti", 0.9164, 0.1808, 0.1913], ["Hf", 0.7556, 0.5282, 0.5893], ["O", 0.5154, 0.1505, 0.901], ["N", 0.9578, 0.3024, 0.8135], ["O", 0.2526, 0.9316, 0.6263], ["O", 0.6508, 0.4831, 0.4459], ["O", 0.04, 0.5339, 0.3134], ["O", 0.4231, 0.7778, 0.9401], ["O", 0.9717, 0.8883, 0.728], ["Ti", 0.7985, 0.4586, 0.1514], ["O", 0.7917, 0.1787, 0.0813], ["Hf", 0.9321, 0.4807, 0.8899], ["Hf", 0.9891, 0.1864, 0.4965], ["O", 0.3804, 0.9866, 0.8194], ["Hf", 0.5728, 0.01, 0.7822], ["N", 0.1457, 0.4408, 0.6319], ["Ti", 0.6425, 0.5209, 0.848], ["O", 0.1694, 0.7272, 0.7044], ["O", 0.3187, 0.5851, 0.8142], ["O", 0.3802, 0.4726, 0.5622], ["Ti", 0.2987, 0.8231, 0.0464], ["O", 0.9768, 0.7837, 0.2384], ["O", 0.7079, 0.3669, 0.252], ["Ti", 0.5373, 0.7579, 0.5641], ["O", 0.8912, 0.9783, 0.9401], ["O", 0.5197, 0.8962, 0.4701], ["O", 0.7313, 0.1539, 0.8109], ["N", 0.8408, 0.9252, 0.4397], ["O", 0.1236, 0.455, 0.8844], ["O", 0.0822, 0.054, 0.3954], ["O", 0.3268, 0.1936, 0.1563], ["Hf", 0.4973, 0.0878, 0.4515], ["O", 0.3089, 0.1492, 0.4491], ["O", 0.4758, 0.4884, 0.2238], ["Ti", 0.1236, 0.3086, 0.7701], ["O", 0.143, 0.2006, 0.6185], ["O", 0.1745, 0.6222, 0.4951], ["O", 0.6134, 0.9281, 0.9402], ["Ti", 0.5939, 0.7958, 0.0269], ["O", 0.6326, 0.3178, 0.6112], ["O", 0.7452, 0.8264, 0.1051], ["Ti", 0.1103, 0.3758, 0.2435], ["O", 0.237, 0.9443, 0.1466]]}, "structure_after_r2scan": {"lattice_angstrom": [[10.963, 0.392, -0.056], [0.392, 11.035, -0.176], [-0.056, -0.176, 10.797]], "sites_fractional": [["Hf", 0.3657, 0.18, 0.9697], ["O", 0.3674, 0.7191, 0.6098], ["Ti", 0.9746, 0.9183, 0.3548], ["O", 0.5543, 0.393, 0.8485], ["Ti", 0.5844, 0.5446, 0.3029], ["O", 0.0793, 0.3469, 0.426], ["O", 0.2004, 0.8568, 0.9131], ["Ti", 0.9002, 0.8809, 0.0842], ["O", 0.5209, 0.8415, 0.7165], ["O", 0.4797, 0.0696, 0.6328], ["O", 0.0143, 0.764, 0.0075], ["Hf", 0.7005, 0.2878, 0.4222], ["O", 0.2367, 0.6555, 0.0692], ["O", 0.7368, 0.4275, 0.9926], ["O", 0.6719, 0.1195, 0.4566], ["Ti", 0.4373, 0.8322, 0.325], ["Ti", 0.8261, 0.2923, 0.7127], ["Ti", 0.4922, 0.3907, 0.679], ["Hf", 0.239, 0.0717, 0.2759], ["Hf", 0.8658, 0.8155, 0.577], ["O", 0.7482, 0.9411, 0.7075], ["O", 0.0974, 0.1977, 0.2048], ["O", 0.8634, 0.1994, 0.3484], ["O", 0.9148, 0.6151, 0.5382], ["Ti", 0.4295, 0.3137, 0.2223], ["O", 0.2795, 0.8349, 0.3838], ["O", 0.429, 0.9999, 0.2967], ["O", 0.9572, 0.6591, 0.7996], ["O", 0.9164, 0.1326, 0.6515], ["Hf", 0.2974, 0.1087, 0.683], ["O", 0.9349, 0.3613, 0.1901], ["Ti", 0.2663, 0.5686, 0.6553], ["Ti", 0.0493, 0.7867, 0.8339], ["Hf", 0.0596, 0.6368, 0.1483], ["O", 0.0452, 0.8236, 0.4946], ["O", 0.9189, 0.5598, 0.0646], ["O", 0.9376, 0.0081, 0.193], ["Hf", 0.3377, 0.8317, 0.7779], ["Hf", 0.6574, 0.2594, 0.972], ["O", 0.469, 0.7907, 0.1601], ["Ti", 0.0561, 0.5289, 0.4861], ["O", 0.6512, 0.6696, 0.9371], ["N", 0.7843, 0.477, 0.7636], ["Hf", 0.2678, 0.3289, 0.5006], ["O", 0.5343, 0.2435, 0.1007], ["O", 0.3729, 0.2788, 0.6585], ["N", 0.2262, 0.2074, 0.8442], ["O", 0.7072, 0.7185, 0.5762], ["Ti", 0.8668, 0.0273, 0.7811], ["Ti", 0.207, 0.8013, 0.5279], ["O", 0.702, 0.6024, 0.2086], ["O", 0.5743, 0.5644, 0.6844], ["N", 0.8496, 0.3473, 0.5479], ["O", 0.152, 0.4599, 0.1135], ["O", 0.5082, 0.6805, 0.3916], ["Ti", 0.263, 0.4975, 0.9674], ["O", 0.3508, 0.3649, 0.0055], ["O", 0.5032, 0.2628, 0.3661], ["O", 0.273, 0.3522, 0.3108], ["Ti", 0.9185, 0.1823, 0.1887], ["Hf", 0.7564, 0.5321, 0.586], ["O", 0.5249, 0.1671, 0.877], ["N", 0.962, 0.3204, 0.8129], ["O", 0.2457, 0.9372, 0.636], ["O", 0.6454, 0.4811, 0.4507], ["O", 0.0478, 0.5402, 0.3094], ["O", 0.4219, 0.7761, 0.9379], ["O", 0.9772, 0.8922, 0.7186], ["Ti", 0.7931, 0.464, 0.1503], ["O", 0.8001, 0.1923, 0.0735], ["Hf", 0.9306, 0.5032, 0.8841], ["Hf", 0.9897, 0.1995, 0.4966], ["O", 0.3752, 0.0098, 0.8347], ["Hf", 0.5781, 0.0081, 0.7825], ["N", 0.1494, 0.4534, 0.6277], ["Ti", 0.6379, 0.533, 0.8431], ["O", 0.1789, 0.7258, 0.7243], ["O", 0.3346, 0.534, 0.8128], ["O", 0.3816, 0.47, 0.5556], ["Ti", 0.2963, 0.8077, 0.05], ["O", 0.983, 0.7853, 0.2357], ["O", 0.6983, 0.379, 0.2513], ["Ti", 0.5363, 0.7501, 0.5703], ["O", 0.9005, 0.969, 0.9357], ["O", 0.526, 0.8872, 0.4718], ["O", 0.7485, 0.1661, 0.8167], ["N", 0.8371, 0.917, 0.435], ["O", 0.12, 0.4713, 0.881], ["O", 0.0796, 0.055, 0.3975], ["O", 0.3279, 0.1697, 0.1523], ["Hf", 0.5043, 0.08, 0.4501], ["O", 0.3109, 0.1432, 0.4563], ["O", 0.4625, 0.4749, 0.2192], ["Ti", 0.1241, 0.3234, 0.7671], ["O", 0.1445, 0.217, 0.613], ["O", 0.1831, 0.6288, 0.495], ["O", 0.5966, 0.9363, 0.95], ["Ti", 0.5985, 0.8014, 0.0336], ["O", 0.624, 0.3153, 0.6139], ["O", 0.75, 0.834, 0.1053], ["Ti", 0.1056, 0.3711, 0.2402], ["O", 0.236, 0.9287, 0.1594]]}, "run_times": ["r²SCAN and HSE06 on the channel's crystal in our DFT code (8 atoms): 26 s on 16 vCPUs (Intel Xeon).", "melt, quench and vibrations of the glass with PET-MAD, 6 runs (102 atoms): 1,006 to 1,178 s each on 4 vCPUs (Intel Xeon).", "r²SCAN relaxation of the glass in our DFT code, 6 runs (102 atoms): 224 to 1,643 s each on 16 vCPUs (AMD EPYC, Intel Xeon).", "levels of the glass in our DFT code, once with HSE06 and twice with dielectric-dependent PBE0, 6 runs (102 atoms): 353 to 1,717 s each on 16 vCPUs (AMD EPYC).", "melt and quench of the insulator on the channel with PET-MAD, 10 runs (219 atoms): 956 to 1,592 s each on 16 vCPUs (AMD EPYC, Intel Xeon).", "r²SCAN relaxation of the stack in our DFT code, 10 runs (219 atoms): 168 to 379 s each on 16 vCPUs (AMD EPYC, Intel Xeon)."]}